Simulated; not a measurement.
{"formula": "Rb2CeAc2O6", "space_group": "C2/m", "property": "electric field gradients and quadrupole couplings", "method": {"name": "r²SCAN", "program": "dft", "known_error": "In our tests on 74 crystals, 83 quadrupole couplings of various elements lay typically 10% from the measured ones, and within 25% four times in five, though small ones can be far off."}, "notes": ["The gradients are for atoms at rest. Vzz is the tensor's principal value of largest size. A coupling is the size of eQVzz/h, for the isotope's tabulated quadrupole moment Q (Stone, IAEA, INDC(NDS)-0833, 2021). A site's number counts its element's sites in the structure's order.", "Spin–orbit coupling is left out, which can move the gradients at and beside Ce. In our tests it moved some heavy elements' by next to nothing, and Bi's in Bi₂Se₃ by over half.", "We haven't compared a gradient at Ac with measurement, so the known error doesn't cover it.", "The remaining notes are on the crystal's structure and ground state.", "The gap in r²SCAN is typically 20 to 30% too narrow, by our tests.", "With spin–orbit coupling a gap in r²SCAN is usually too narrow, so it needn't be nearer the real one than the gap without."], "values": {"sites": {"Rb": {"Vzz_1e21_V_per_m2": -7.27, "asymmetry": 0.17, "Vzz_axis": "along c", "isotope": "87Rb", "quadrupole_coupling_size_MHz": 23.5, "highest_NQR_line_MHz": 11.8}, "Ce": {"Vzz_1e21_V_per_m2": 23.3, "asymmetry": 0.13}, "Ac": {"Vzz_1e21_V_per_m2": 54.9, "asymmetry": 0.25}, "O1": {"Vzz_1e21_V_per_m2": 1.04, "asymmetry": 0.2, "isotope": "17O", "quadrupole_coupling_size_MHz": 0.642, "highest_NQR_line_MHz": 0.191}, "O2": {"Vzz_1e21_V_per_m2": 1.49, "asymmetry": 0.47, "isotope": "17O", "quadrupole_coupling_size_MHz": 0.921, "highest_NQR_line_MHz": 0.265}}}, "structure": {"cell": {"a": 6.566, "b": 11.241, "c": 6.908, "beta": 106.5}, "sites": [["Rb", "4g", 0, 0.1617, 0], ["Ce", "2c", 0, 0, 0.5], ["Ac", "4h", 0, 0.3355, 0.5], ["O", "4i", 0.2406, 0, 0.3271], ["O", "8j", 0.2011, 0.1592, 0.6668]], "relaxed_in": "r²SCAN", "starting_structure": "a calculated one from the Alexandria database"}, "ground_state": {"method": "r²SCAN", "program": "dft", "energy_above_hull_meV_per_atom": 67, "magnetic_order": "none"}, "run_times": {"this_property": ["r²SCAN single point with electric field gradients (11 atoms, 180 k-points): 35 s on 4 vCPUs (Intel Xeon)."]}}